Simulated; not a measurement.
{"film": "amorphous In₂O₃", "defect": "an oxygen vacancy", "method": "Plane-wave PAW DFT in VASP 6.6.1, with the potentials In_d, Ga_d_GW, Zn, O and H, at 450 eV, in a periodic amorphous cell of about 72 metal atoms, made self-consistent at the one k-point (¼, ¼, ¼). Each run begins with a rough one in PBEsol, which in a charged cell gives a BRMIX warning, as it starts from neutral atoms. Every run is a single point at a structure that r²SCAN relaxed in our DFT code, in a cell that a learned potential had quenched. A defect's structure is a minimum from a search about one site. It needn't be the lowest there, nor its charge the stable one. The cell has one defect for about 100 O, and a uniform background cancels any charge. Its O are matched to the perfect film's by the least movement, which also names any vacant site, and a distance from the defect is from the nearest of that site and its H. The O K edge is the absorption of X-rays by one O's 1s electron, in the dipole approximation, as the mean of three polarisations. The cell is made self-consistent, without spin, with a whole 1s electron or half of one taken from that O and from the cell, in the meta-GGA r²SCAN or LAK. With that density held, the empty levels are found at four special k-points. A line's energy is its level, plus the cost in total energy of the whole hole in the same functional, plus one constant for each method, which puts crystalline ZnO's highest peak at 537.6 eV, the median of seven published spectra, which span 1.1 eV. Lines are Gaussians, 1 eV wide at half height, and there are no vibrations or excitations of a second electron. Everything is for 528 to 548 eV. The edge is where the cross-section first reaches 0.25 Mb, the mean energy is weighted by it, and a peak is a maximum that stands out by 3% of the highest. An initial-state shift is the depth of r²SCAN's 1s level with no hole, less the mean in the perfect cell. For that, the levels of the half of the atoms that lie furthest from the defect are aligned with the perfect cell's. The O is the hydroxyl's, or at a vacancy the one within 4 Å whose level the vacancy changes most, up or down. It's compared with the O at the same site of the perfect film. A film's spectrum would be the mean over all its O. The initial-state shifts aren't corrected for the charged defect's periodic images or background. In, Ga and Zn count as bonded to O within 2.65, 2.35 and 2.5 Å, and to H within 2.45, 2.2 and 2.25, and H to O within 1.3.", "film's_making": "The film is modelled by 7 cubic, periodic and stoichiometric cells of 180 atoms, with no surface and no hydrogen of their own. A learned potential cooled each from a melt, at 30 K/ps from 1,900 to 700 K, at no pressure. Most compositions were cooled more slowly, but those like this one then tend to crystallise. 5 more of this film's cells were dropped for beginning to crystallise. r²SCAN relaxed the cells to zero pressure, though a cube keeps a shear stress of about 1 GPa, and aged them: it put a vacancy (neutral, and +2) or a proton at each O, or a hydride beside each metal atom, relaxed, undid that and relaxed again, and kept any form that was over 0.04 eV lower with no O–O or metal–metal bond. A wider search can still find lower ones. A sputtered or ALD film isn't made so, and its structure may differ.", "known_errors": "At three sites in r²SCAN with a whole hole, a 3×3×3 mesh in place of the four k-points changed the cross-section by 1% on average, and moved the edge and peaks by at most 0.1 eV, though a faint peak can come or go. No larger cell was tried, and no second code has repeated a spectrum.", "lab_check": "Six measured peaks of crystalline β-Ga₂O₃, In₂O₃ and Mg(OH)₂ were compared with our nearest ones. On the scale that we had fixed beforehand, from the highest peaks of ZnO and MgO, r²SCAN's with a whole hole were 1.0 eV off on average, or 30% of the peaks' spacing, which misses our bar of 15%. That matched different peaks of MgO, so after seeing the spectra we set the scale here on ZnO alone. On it the miss is 0.5 eV (15%) with a whole hole in either functional, which is no fresh test. Half a hole does as well on the oxides, but gives no separate first peak in the hydroxide. The heights weren't checked, and we found no measured spectrum of a film like these or of a defect.", "series": "O K edges: oxygen vacancies in amorphous In₂O₃", "cell": {"name": "cell 3, site 153", "atoms_with_no_defect": "In72 O108", "side_Å": 13.46, "film's_density_g/cm³": 6.77}, "charge": "+2", "metals_about_the_vacant_site_in_the_perfect_film": "In4", "atoms_within_4_Å_of_the_defect_or_described_below,_by_their_numbers_in_this_cell,_xyz_in_Å": "the vacant site: 0.00 0.00 0.00; In 35: -0.82 1.54 -1.53; In 48: 2.15 1.16 0.37; In 2: 1.12 -2.23 0.46; O 155: -1.77 -0.18 1.84; In 26: -2.07 -1.54 0.13; O 105: 0.31 -2.10 -1.50; O 122: 2.49 -0.79 -0.52; O 177: 1.18 -1.02 2.17; O 171: -2.32 -0.06 -1.40; O 156: 0.62 2.08 1.68; O 74: 0.97 2.60 -0.91; O 170: 0.31 0.47 -2.91; In 65: -1.54 1.92 1.94; O 113: -0.77 -3.00 0.84; O 90: -2.23 2.34 -0.12; In 66: 1.68 -1.11 -2.77; In 52: -0.44 -0.74 3.51", "O": "atom 105", "is": "the most changed O within 4 Å", "neighbours_(and_how_many_O_each_metal_has)": "In at 2.04 Å (5 O), In at 2.12 Å (6 O), In at 2.13 Å (5 O)", "from_the_defect_Å": 2.6, "in_the_perfect_film": "In at 1.99 Å (5 O), In at 2.06 Å (6 O), In at 2.11 Å (6 O)", "moved_from_there_Å": 0.32, "initial-state_shift_in_r²SCAN_eV": 0.01, "of_which_the_change_from_the_perfect_film_eV": 0.59, "absorption_in_the_perfect_film": {"cross-section_in_Mb_at_every_0.5_eV_from_528_eV": {"r²SCAN, whole hole": "0.00 0.00 0.00 0.01 0.02 0.06 0.12 0.22 0.41 0.67 0.91 0.92 0.69 0.45 0.39 0.52 0.70 0.73 0.71 0.77 0.84 0.78 0.72 0.71 0.67 0.57 0.47 0.42 0.41 0.39 0.37 0.33 0.31 0.34 0.36 0.38 0.38 0.33 0.31 0.32 0.31", "r²SCAN, half a hole": "0.00 0.00 0.01 0.02 0.05 0.09 0.15 0.25 0.40 0.65 0.92 0.96 0.72 0.48 0.49 0.66 0.75 0.71 0.73 0.88 0.96 0.90 0.87 0.90 0.89 0.76 0.63 0.57 0.52 0.50 0.44 0.39 0.40 0.43 0.45 0.46 0.40 0.36 0.37 0.36 0.34", "LAK, whole hole": "0.00 0.00 0.00 0.01 0.02 0.06 0.13 0.23 0.42 0.65 0.88 0.88 0.67 0.46 0.42 0.55 0.69 0.70 0.67 0.74 0.81 0.75 0.69 0.68 0.62 0.54 0.45 0.41 0.40 0.38 0.36 0.33 0.31 0.34 0.36 0.38 0.36 0.32 0.31 0.32 0.31"}, "peaks_in_eV_(and_Mb)": {"r²SCAN, whole hole": "533.2 (0.96), 538.0 (0.84), 545.7 (0.39)", "r²SCAN, half a hole": "533.3 (0.98), 536.0 (0.75), 537.9 (0.96), 539.8 (0.91), 545.3 (0.46)", "LAK, whole hole": "533.2 (0.91), 536.2 (0.71), 538.0 (0.81), 545.5 (0.38)"}, "edge_eV": {"r²SCAN, whole hole": 531.6, "r²SCAN, half a hole": 531.51, "LAK, whole hole": 531.56}, "mean_energy_eV": {"r²SCAN, whole hole": 538.54, "r²SCAN, half a hole": 538.74, "LAK, whole hole": 538.52}}, "absorption_with_the_defect": {"cross-section_in_Mb_at_every_0.5_eV_from_528_eV": {"r²SCAN, whole hole": "0.00 0.00 0.00 0.00 0.02 0.06 0.17 0.35 0.61 0.91 1.05 0.96 0.71 0.49 0.42 0.48 0.63 0.76 0.74 0.62 0.58 0.59 0.57 0.54 0.53 0.53 0.47 0.39 0.39 0.38 0.35 0.34 0.35 0.38 0.41 0.41 0.39 0.38 0.35 0.35 0.35", "r²SCAN, half a hole": "0.00 0.00 0.00 0.02 0.05 0.13 0.23 0.37 0.59 0.86 1.12 1.11 0.84 0.58 0.51 0.62 0.78 0.87 0.83 0.76 0.75 0.71 0.68 0.64 0.68 0.65 0.55 0.52 0.49 0.44 0.41 0.41 0.42 0.46 0.48 0.47 0.45 0.41 0.38 0.38 0.39", "LAK, whole hole": "0.00 0.00 0.00 0.00 0.02 0.07 0.19 0.38 0.62 0.88 1.00 0.92 0.69 0.49 0.44 0.50 0.64 0.75 0.70 0.58 0.56 0.58 0.56 0.51 0.49 0.49 0.45 0.38 0.38 0.38 0.35 0.33 0.35 0.38 0.41 0.40 0.38 0.36 0.34 0.34 0.35"}, "peaks_in_eV_(and_Mb)": {"r²SCAN, whole hole": "533.0 (1.05), 536.7 (0.77), 545.2 (0.42)", "r²SCAN, half a hole": "533.2 (1.16), 536.6 (0.87), 540.2 (0.69), 544.9 (0.48)", "LAK, whole hole": "533.0 (1.00), 536.6 (0.75), 545.1 (0.41)"}, "edge_eV": {"r²SCAN, whole hole": 531.23, "r²SCAN, half a hole": 531.1, "LAK, whole hole": 531.16}, "mean_energy_eV": {"r²SCAN, whole hole": 538.35, "r²SCAN, half a hole": 538.4, "LAK, whole hole": 538.31}}, "change_from_the_perfect_film_eV": {"edge": {"r²SCAN, whole hole": -0.37, "r²SCAN, half a hole": -0.41, "LAK, whole hole": -0.4}, "mean energy": {"r²SCAN, whole hole": -0.19, "r²SCAN, half a hole": -0.34, "LAK, whole hole": -0.21}}, "run_times": ["r²SCAN ground state, with core levels and field gradients, in VASP, 2 runs (179 to 180 atoms): 461 to 606 s each on 16 vCPUs (Intel Xeon).", "r²SCAN single point with a core hole, and its absorption at that density, in VASP, 2 runs (179 to 180 atoms): 2,210 to 2,744 s each on 16 vCPUs (AMD EPYC).", "r²SCAN single point with half a core hole, and its absorption at that density, in VASP, 2 runs (179 to 180 atoms): 1,641 to 1,855 s each on 16 vCPUs (Intel Xeon).", "LAK single point with a core hole, and its absorption at that density, in VASP, 2 runs (179 to 180 atoms): 3,225 to 5,795 s each on 16 vCPUs (Intel Xeon).", "LAK ground state, with core levels and field gradients, in VASP, 2 runs (179 to 180 atoms): 860 to 929 s each on 16 vCPUs (AMD EPYC, Intel Xeon)."]}